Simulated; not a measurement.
{"formula": "Sb2Te3", "space_group": "R-3m", "property": "point defect", "of": {"defect": "interstitial Ta"}, "method": {"name": "r²SCAN+rVV10 supercell at one k-point, searched from several starting structures in PBEsol, corrected for its size, and set against HSE06's band edges, with the energies of the states that are stable or nearly so from a larger supercell of 95 atoms", "program": "VASP 6.6.1, with our DFT code for the band edges and the permittivity, and pydefect 0.10.1 for the correction", "known_error": "Twenty-nine levels of Ti to Cu, nearly all in tetrahedral semiconductors, were 0.2 eV from measured ones on average, but both in gaps of over 3.5 eV were 0.8 too high; formation energies were 0.5 eV off for Schottky and Frenkel pairs, nearly all in halides, and a like calculation of neutral oxygen vacancies was 0.8 eV off; those tests had no larger supercell and no 4d or 5d guest. This method failed a later check on impurities in Ge, which was that check's only host with a gap under 1 eV. It missed 7 of 21 measured levels, and we allowed at most a fifth. With each missed one put at a band edge, it was off by 24% of the gap on average, and a guess of mid-gap by 23%. That leaves out 9 more, which it hadn't settled or hadn't been run for."}, "notes": ["Spin–orbit coupling is left out, though it is strong in the 5d shell of Ta, so any level or spin that involves that shell is less sure.", "The remaining notes are on the crystal's structure and ground state.", "The ground state's two gaps alone don't show whether spin–orbit coupling has inverted the bands.", "Without spin–orbit coupling, a narrow gap in r²SCAN+rVV10 of a compound of Sb, Te, Hg or Tl can be too wide as well as too narrow.", "With spin–orbit coupling a gap in r²SCAN+rVV10 is usually too narrow, unless the bands are inverted, so it needn't be nearer the real one than the gap without."], "caution": "Some of these results are doubtful; see the notes after them.", "values": {"host_band_gap_eV": 0.43, "stable_charges": null, "transition_levels": [{"charges": "+3/+2", "above_valence_band_eV": 0.08, "below_conduction_band_eV": 0.35}, {"charges": "+2/+1", "above_valence_band_eV": null, "below_conduction_band_eV": null}], "formation_energy_with_fermi_level_at_valence_band_top_eV": {"+3": 2.04, "+2": 2.12, "+1": null}, "formation_energy_with_fermi_level_in_mid_gap_eV": 2.56, "growth_for_these_energies": {"favours_the_defect": "most", "chemical_potentials_from_elements_at_0_K_eV": {"Ta": -0.84}, "in_equilibrium_with": ["elemental Sb", "solid TaTe₂ from the Materials Project"]}, "unpaired_electrons": {"+3": 0, "+2": 1}}, "structure": {"cell": {"a": 4.284, "c": 30.999}, "sites": [["Sb", "6c", 0, 0, 0.3971], ["Te", "3a", 0, 0, 0], ["Te", "6c", 0, 0, 0.2148]], "relaxed_in": "r²SCAN+rVV10", "starting_structure": "a measured one from the Crystallography Open Database"}, "ground_state": {"method": "r²SCAN+rVV10", "program": "our DFT code", "energy_above_hull_meV_per_atom": 0, "magnetic_order": "none"}, "notes_on_the_results": {"notes": ["Charges from +3 to −1 were calculated, in a supercell of 50 atoms whose images lie 11.3 Å apart. There, at one mean-value k-point, away from Γ, VASP relaxed 27 defect structures with PBEsol, and then, with r²SCAN+rVV10, the best at each charge that the defect held. A relaxation stops, often at its first step in the second functional, once it is predicted to gain under 4 meV more in the first or 8 meV in the second, and that gain is counted. One that runs out of steps may have up to 50 meV left. The size correction (after Kumagai and Oba) uses a static permittivity of 26 to over 200 by axis, from our DFT code's perturbation theory with r²SCAN. That functional gives this crystal a direct gap of only 0.31 eV, so the permittivity is a rough one, from a coarse k-mesh that avoids the points of high symmetry.", "Aligned by the mean electrostatic potential, HSE06's valence-band top lies 0.12 eV below r²SCAN+rVV10's, and its conduction-band bottom 0.04 eV above r²SCAN+rVV10's, whose gap is 0.28 eV with the supercell's settings. These values leave out spin–orbit coupling, which narrows the ground state's gap by 0.20 eV. Unless it is said below, a deep level stays put while those edges move, so its depth changes by that edge's shift.", "With r²SCAN+rVV10, VASP also relaxed the states that are stable or nearly so in a larger supercell, of 95 atoms whose images lie 14.9 Å apart, and corrected them likewise. That changed their energies by +0.06 eV at +3, −0.04 eV at +2, +0.25 eV at +1, +0.18 eV at 0 and +0.15 eV at −1. The results include those changes, while the structures and any other state's energy are the first cell's. Counting from the valence-band top, the first cell alone gave (+3/+1) at 0.18 eV; (+1/−1) at 0.33 eV.", "The level (+2/+1) isn't given: a further electron may well be held like the one before it, but this method can't show how deeply.", "At a charge of +3, it has 5 Te at 2.64 to 2.87 Å and 1 Sb at 2.82 Å. At a charge of +2, with one unpaired electron and 50% of the atoms' spin on one Ta, it has 6 Te at 2.72 to 3.25 Å and 1 Sb at 2.79 Å. At a charge of −1, it has 4 Te at 2.67 to 2.85 Å and 3 Sb at 2.85 to 2.94 Å, and one Te atom has moved 0.9 Å away from it.", "From its element at 0 K, whatever else that would form, it costs 0.84 eV less.", "Where Ta has a partly filled d or f shell, its levels are less sure, since r²SCAN misplaces such a shell. That near the valence-band top, and at so high a charge, (+3/+2) may not lie in the gap at all, given the error of the correction for the cell's size.", "These further numbers aren't settled. By r²SCAN+rVV10's own states, at +3, +2, +1, 0 and −1, (+2/−1) lies 0.09 eV below the conduction-band bottom, and (+2/+1) lies 0.04 eV inside the conduction band.", "Whether a charge more negative than +1 is stable isn't known, since that turns on an energy that this method can't give.", "These numbers aren't settled, and are only for information. The charges that came out stable are +3, +2 and −1. With the Fermi level at the valence-band top, the formation energy came out at 2.55 eV or less at a charge of +1, 2.85 eV at 0 and 3.15 eV at −1. A bound isn't a run's energy, but that of the next charge with a weakly bound carrier added. Counted from the valence-band top, the runs put the level (+2/−1) at 0.34 eV.", "The level (+3/+2) lies inside r²SCAN's own valence band, and would leave the gap if it moved with that edge to HSE06's. Each charge's spin was chosen at a k-point that splits degenerate levels, and in PBEsol unless another came close there, so a higher one may be the true one. Only its likeliest places were calculated, so a lower one may have been missed. Only the nearest neighbours are listed, so longer bonds may be left out.", "This defect has no settled list of stable charges in r²SCAN+rVV10, HSE06 or DD-RSH-CAM, so the functionals aren't compared on those, or on whether it has donor or acceptor levels. The one level that can be compared is (+3/+2): r²SCAN+rVV10, HSE06 and DD-RSH-CAM put it 19%, 67% and 60% of the way up their gaps, and differ by 48% of the gap. Levels that aren't settled in r²SCAN+rVV10, HSE06 or DD-RSH-CAM are left out of this comparison, and the functionals may differ more on those. These results aren't independent: each hybrid starts from r²SCAN+rVV10's structures and spins and tries no other charge, and r²SCAN+rVV10 takes HSE06's band edges.", "The remaining notes are on the crystal's structure and ground state.", "Learned potentials relaxed some other structures of this formula and put them higher, and DFT didn't calculate them, so one may still be lower."]}, "run_times": {"this_property": ["Our DFT code, r²SCAN single point, 2 runs (5 atoms): 3 s (64 k-points) and 5 s (338 k-points) on 4 vCPUs (AMD EPYC 9R45).", "Our DFT code, r²SCAN single point with band energies (5 atoms, 169 k-points, bands at 88 k-points): 3 s on 16 vCPUs (Intel Xeon).", "Our DFT code, r²SCAN single point with band energies, 4 runs (5 atoms): from 3 s (121 k-points, bands at 4 k-points) to 5 s (169 k-points, bands at 23 k-points) on 4 vCPUs, summing to 16 s.", "Our DFT code, HSE06 single point with band energies (5 atoms, 100 k-points, bands at 8 k-points): 64 s on 16 vCPUs (AMD EPYC).", "Our DFT code, r²SCAN DFPT permittivity and Born charges with their ground state (5 atoms, 50 k-points): 73 s on 4 vCPUs (AMD EPYC).", "Our DFT code, r²SCAN DFPT Γ-point phonons with their ground state (5 atoms, 50 k-points): 2.5 min on 4 vCPUs (AMD EPYC).", "pydefect, finite-size charge corrections, 33 runs: 2 to 5 s each on 4 vCPUs (AMD EPYC), summing to 92 s.", "Its runs, timed or not, include those on the perfect crystal, and any on an element, but not those behind its hull of competing phases."]}}